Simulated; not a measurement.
{"formula": "Tl4Ca3F10", "space_group": "I4/mmm", "property": "Bader charges", "method": {"name": "r²SCAN, with Bader's analysis of the density", "program": "our DFT code", "known_error": "In our tests on over 100 crystals, our DFT code's and VASP's mean charges of an element differed by 0.01 e in the median, and by about 0.3 e at most, in perchlorates, where our DFT code's match a calculation with all the electrons."}, "notes": ["A Bader charge is not an oxidation state: in a salt it's usually smaller, and in an alloy it also counts how the atoms share the space.", "Our own script averages the atoms' charges, and gives any maximum of the density on a bond between two like atoms of a non-metal or metalloid to those atoms.", "The values leave out spin–orbit coupling.", "The remaining notes are on the crystal's structure and ground state.", "Without spin–orbit coupling, the gap in r²SCAN of a halide of Tl or Pb is typically about 10% too narrow.", "With spin–orbit coupling a gap in r²SCAN is usually too narrow, so it needn't be nearer the real one than the gap without."], "values": {"mean_charges_e": {"Tl": 0.86, "Ca": 1.66, "F": -0.84}, "mean_basin_volumes_Å3": {"Tl": 29.8, "Ca": 11.1, "F": 15.8}}, "structure": {"cell": {"a": 4.438, "c": 31.464}, "sites": [["Tl", "4e", 0, 0, 0.294], ["Tl", "4e", 0, 0, 0.43], ["Ca", "2a", 0, 0, 0], ["Ca", "4e", 0, 0, 0.1415], ["F", "4c", 0, 0.5, 0], ["F", "4e", 0, 0, 0.0707], ["F", "4e", 0, 0, 0.2129], ["F", "8g", 0, 0.5, 0.14]], "relaxed_in": "r²SCAN", "starting_structure": "a calculated one from the Alexandria database"}, "ground_state": {"method": "r²SCAN", "program": "our DFT code", "energy_above_hull_meV_per_atom": 50, "magnetic_order": "none"}, "run_times": {"this_property": ["Our DFT code, r²SCAN single point with Bader charges (17 atoms, 144 k-points): 29 s on 4 vCPUs (Intel Xeon)."]}}